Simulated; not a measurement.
{"formula": "NiF2", "space_group": "P4_2/mnm", "property": "surface energy and band edges", "of": {"face": "(1 0 1)", "termination": "F, with Ni at 0.78 Å beneath it as cut"}, "method": {"name": "r²SCAN+U (U = 2.4 eV on Ni) on a slab, with HSE06 for the band edges that are marked so", "program": "dft", "known_error": "Magnets with a gap are untested, and on ten faces of other crystals ionisation energies were on average 0.8 eV too low in r²SCAN and 0.4 eV off in HSE06, and up to 1.7 and 1.1 too low. No slab in those tests had a U."}, "notes": ["The slab was started in the crystal's magnetic order, and no other was tried at the face.", "The band edges are the crystal's own, and leave out the face's states in the gap.", "The moments are sizes, for each element's outermost atoms, however deep those lie. Each is within a sphere whose radius is about 0.4 of its atom's shortest bond, so a change in that bond at the face changes the value by that alone.", "The cut breaks 15.4 Ni–F (2.01 Å) bonds per nm², for the two new faces together.", "With a U, the d or f electrons at a face may have several states, and no other was sought.", "The slab is bare and stoichiometric. A learned potential (PET-OMat) chose its cut and starting positions, from which r²SCAN+U relaxed it, with its middle held. A reconstruction may have been missed.", "The remaining notes are on the crystal's structure and ground state.", "In our tests on five chlorides and bromides, the gap in r²SCAN with a U was up to 1.5 eV too narrow. We have tested no fluoride, whose gap may be several eV too narrow.", "r²SCAN+U can choose the wrong magnetic order, or give one to a crystal that really has none."], "values": {"surface_energy_J_per_m2": 0.89, "ionisation_energy_eV": 8.17, "electron_affinity_eV": 3.4, "ionisation_energy_hse06_eV": 8.84, "electron_affinity_hse06_eV": 2.87, "gap_at_face_eV": 4.34, "filled_surface_states_above_valence_top_eV": 0.17, "empty_surface_states_below_conduction_bottom_eV": 0.25, "tensile_surface_stress_averaged_over_directions_N_per_m": 1.0, "outer_atoms_move_out_from_slab_middle_A": {"F": -0.06}, "moment_within_spheres_of_topmost_atoms_μB": {"Ni": 1.71}, "their_moment_within_spheres_in_the_crystal_μB": {"Ni": 1.75}}, "structure": {"cell": {"a": 4.663, "c": 3.073}, "sites": [["Ni", "2a", 0, 0, 0], ["F", "4f", 0.303, 0.303, 0]], "relaxed_in": "r²SCAN+U (U = 2.4 eV on Ni)", "starting_structure": "a calculated one from the Materials Project", "slab": {"atoms": 36, "thickness_A": 15.4, "surface_cell": {"a": 4.66, "b": 5.58, "gamma": 90.0}}}, "ground_state": {"method": "r²SCAN+U", "program": "dft", "energy_above_hull_meV_per_atom": 0, "magnetic_order": "antiferromagnetic"}, "notes_on_the_results": {"notes": ["The remaining notes are on the crystal's structure and ground state.", "The crystal's relaxation began in space group Pnnm with 6 atoms in the primitive cell, and ended within 0.03 Å of the higher symmetry of space group P4_2/mnm."]}, "run_times": {"this_property": ["The learned potential PET-OMat, first guess at the structure, which DFT may not use (6 atoms): 11 s on 4 vCPUs (Intel Xeon).", "The learned potential PET-OMat, screening and relaxations of candidate slabs, 3 runs (at most 96 atoms): from 18 s (1 face) to 4.6 min (13 faces) on 16 vCPUs (AMD EPYC), summing to 5.9 min.", "r²SCAN+U relaxation in a fixed cell, 6 runs (spin-polarised, cell with vacuum): from 16 s (24 atoms, 18 k-points, 4 steps) to 33 s (36 atoms, 12 k-points, 4 steps) on 16 vCPUs (AMD EPYC), summing to 2.5 min.", "r²SCAN+U single point, 5 runs (spin-polarised, cell with vacuum): from 15 s (24 atoms, 20 k-points) to 29 s (36 atoms, 20 k-points) on 16 vCPUs (AMD EPYC), summing to 1.9 min.", "r²SCAN+U single point, 7 runs (spin-polarised): from 9 s (6 atoms, 224 k-points) to 41 s (18 atoms, 35 k-points, cell with vacuum) on 4 vCPUs (AMD EPYC), summing to 2.4 min.", "r²SCAN+U single point with band energies, 3 runs (spin-polarised, cell with vacuum): from 54 s (30 atoms, 35 k-points, bands at 37 k-points) to 61 s (36 atoms, 28 k-points, bands at 28 k-points) on 16 vCPUs (AMD EPYC), summing to 2.8 min.", "r²SCAN+U single point with band energies, 2 runs (6 atoms, bands at 1 k-point, spin-polarised): 8 s (64 k-points) and 10 s (175 k-points) on 4 vCPUs (AMD EPYC).", "HSE06 single point with band energies (6 atoms, 64 k-points, bands at 3 k-points, spin-polarised): 13 s on 16 vCPUs (AMD EPYC).", "HSE06 single point, 3 runs (spin-polarised, cell with vacuum): from 52 s (18 atoms, 12 k-points) to 77 s (24 atoms, 9 k-points) on 16 vCPUs (AMD EPYC), summing to 3.1 min.", "Together these used 4.6 vCPU-hours.", "These runs were for 3 cuts of its faces together."]}}